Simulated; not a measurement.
{"formula": "EuMnO3", "space_group": "Pnma", "property": "the thermal expansion, the Grüneisen parameter, and the volume and bulk modulus when warm", "method": {"name": "quasi-harmonic phonons, starting from the crystal as relaxed in r²SCAN+U (U = 1.7 eV on Mn)", "program": "The DFT code; the learned potential PET-OMat", "settings": {"functional": "PBEsol", "axes": false}, "run_in": "PBEsol", "by_quantity": ["bulk modulus: PBEsol, Reuss's bound at 300 K, on the crystal relaxed again in that", "Grüneisen parameter: PBEsol, quasi-harmonic to first order, at 300 K, on the crystal relaxed again in that", "heat capacity: PBEsol, quasi-harmonic to first order, at constant pressure, with the electrons' part, if any, at 300 K, on the crystal relaxed again in that", "linear thermal expansion: PBEsol, quasi-harmonic to first order, at 300 K, on the crystal relaxed again in that; a mean over directions", "mean linear thermal expansion: PBEsol, quasi-harmonic to first order, on the crystal relaxed again in that; a mean over directions"], "in_general": "Phonons at a few wavevectors are calculated with the crystal pulled and pushed, after relaxing it in the chosen functional. Grüneisen's relation gives the expansion, at the volume of 0 K. Further anharmonicity and magnetic disorder are left out. For 50 simple crystals at 300 K, PBEsol and r²SCAN were typically 5–10% off measurement, and one time in ten a quarter off (Adachi, 2009; Corruccini and Gniewek, 1961; others). The DFT code gives the forces and stresses. Our own scripts take the compliance and the phonons by finite differences, and sum over the modes. Learned potentials, on structures that they relaxed, usually guide the choice of wavevectors and swelling.", "caveats": ["Learned potentials only chose its wavevectors and screened its stability.", "This first-order formula was chosen here over the full quasi-harmonic one because it matched measured expansions better, and this crystal may have been among those compared."]}, "values": {"mean_linear_thermal_expansion_at_300_K_by_PBEsol_in_10⁻⁶/K": 9.7, "mean_linear_thermal_expansion_from_300_to_1000_K_by_PBEsol_in_10⁻⁶/K": 11.2, "mean_Grüneisen_parameter_at_300_K_by_PBEsol": 1.48, "thermal_pressure_coefficient_at_300_K_by_PBEsol_in_MPa/K": 4.75, "Reuss_bulk_modulus_at_300_K_by_PBEsol_in_GPa": "162.6 (and 163.7 at 0 K without vibrations)", "heat_capacity_at_constant_pressure_at_300_K_by_PBEsol_in_J/(K·mol_of_atoms)": 21.7, "volume_at_300_K_with_vibrations_by_PBEsol_in_Å³_per_atom": "11.15 (and 11.00 without them)", "mean_linear_thermal_expansion_at_300_K_in_the_full_quasi-harmonic_approximation_by_PBEsol_in_10⁻⁶/K": 10.0, "share_of_the_positive_part_of_the_expansion_at_300_K_that_modes_with_a_negative_Grüneisen_parameter_cancel_by_PBEsol_in_%": 0}, "structure": {"cell": {"a": 5.463, "b": 7.689, "c": 5.417}, "sites": [["Eu", "4c", 0.037, 0.25, 0.4944], ["Mn", "4a", 0, 0, 0], ["O", "4c", 0.4858, 0.25, 0.5696], ["O", "8d", 0.2091, 0.5359, 0.71]], "relaxed_in": "r²SCAN+U (U = 1.7 eV on Mn)", "starting_structure": "a measured one from the Crystallography Open Database"}, "notes_on_the_results": {"notes": ["Thermal expansion, quasi-harmonic to first order, in the DFT code with PBEsol, after relaxing the crystal again in that method, to 11.00 Å³ per atom. Its largest moment there is 6.28 μB, where r²SCAN+U gave 6.23. The phonons are frozen waves at 4 special wavevectors, in supercells of up to 40 atoms, with the crystal pulled and pushed by up to 0.8%. As a check, a set that samples the zone more coarsely (one special wavevector, in a supercell of 40 atoms) gives a mean coefficient of 9.5 × 10⁻⁶/K and a mean Grüneisen parameter of 1.44. Both sets were chosen by the learned potential PET-OMat, which gives 13.2 × 10⁻⁶/K for the mean coefficient, on a structure that the potential relaxed and DFT didn't.", "At 300 K the mean linear coefficient is 9.7 × 10⁻⁶/K. The mean coefficient is 3.5 at 100 K, 7.7 at 200 K, 10.7 at 400 K, 11.1 at 500 K, 11.5 at 700 K, 11.6 at 1000 K and 11.6 at 1300 K, and averages 11.2 from 300 to 1000 K. The modes and the stiffness are kept as at 0 K, so a real crystal's coefficient usually rises further when hot.", "At 300 K the coefficient is the mean Grüneisen parameter, 1.48, times the heat capacity, 3.22 J/(K cm³), over three times the bulk modulus, 163.0 GPa by Reuss's bound, all at the volume that zero-point motion gives at 0 K. The first two multiply to the thermal pressure coefficient, by which the pressure rises at fixed volume: 4.75 MPa/K. The full quasi-harmonic approximation, which lets the crystal soften as it swells and here, as a simplification, takes each frequency as a straight line in the strain, gives 10.0 × 10⁻⁶/K, which is no surer.", "The lowest third of the modes, at 133 cm⁻¹ on average and with 57% of their kinetic energy on Eu, have a Grüneisen parameter of 1.24, and add 3.0 × 10⁻⁶/K to the mean coefficient. For the middle third (303 cm⁻¹, 61% on O) those are 1.30 and 2.8, and for the highest (450 cm⁻¹, 90% on O) 2.30 and 4.0. In the coarser set of wavevectors the parameters differ from these by up to 0.15, and the frequencies by up to 1%. The electrons add −0.1 × 10⁻⁶/K to the mean coefficient. Modes with a negative Grüneisen parameter cancel under 1% of what the rest adds. In the coarser set that share is 0%.", "Zero-point motion changes the static crystal's volume by +0.90%, and warming to 300 K by a further +0.48%, which makes 11.15 Å³ per atom. That takes the bulk modulus from the static crystal's 163.7 GPa to 162.6. The heat capacity at 300 K is 21.5 J/(K·mol of atoms) at constant volume, and 21.7 at constant pressure. Of each, 0.8 is the electrons'.", "The calculated modes' frequencies follow, in cm⁻¹ at the volume of 0 K, with each one's Grüneisen parameter under an even pressure in brackets. At q = (0, 1/2, 0), which stands for 25.0% of the zone: 2 × 63 (−0.41), 2 × 66 (0.94), 2 × 101 (1.42), 2 × 103 (1.66), 2 × 117 (0.99), 2 × 117 (1.26), 2 × 155 (0.67), 2 × 166 (1.65), 2 × 177 (0.79), 2 × 205 (1.72), 2 × 209 (0.04), 2 × 262 (0.89), 2 × 277 (1.94), 2 × 292 (0.74), 2 × 298 (0.90), 2 × 312 (1.52), 2 × 323 (1.27), 2 × 341 (1.81), 2 × 346 (1.82), 2 × 367 (1.52), 2 × 396 (0.71), 2 × 406 (1.30), 2 × 421 (1.51), 2 × 429 (2.36), 2 × 433 (2.28), 2 × 436 (3.64), 2 × 483 (2.69), 2 × 507 (2.58), 2 × 523 (2.82), 2 × 538 (3.01). At q = (1/2, 1/2, 0), which stands for 25.0% of the zone: 4 × 74 (1.67), 4 × 89 (1.67), 4 × 110 (1.31), 4 × 189 (1.56), 4 × 208 (1.64), 4 × 249 (1.11), 4 × 275 (1.48), 4 × 310 (1.19), 4 × 323 (1.37), 4 × 366 (1.09), 4 × 388 (1.73), 4 × 421 (1.29), 4 × 441 (3.32), 4 × 453 (2.81), 4 × 496 (2.67). At q = (0, 1/2, 1/2), which stands for 25.0% of the zone: 2 × 68 (0.45), 2 × 81 (1.25), 2 × 83 (1.20), 2 × 98 (1.54), 2 × 103 (1.60), 2 × 110 (1.22), 2 × 173 (1.60), 2 × 196 (1.52), 2 × 207 (0.92), 2 × 218 (1.40), 2 × 228 (0.73), 2 × 249 (1.32), 2 × 259 (1.24), 2 × 259 (1.32), 2 × 311 (1.42), 2 × 323 (1.41), 2 × 327 (1.36), 2 × 328 (1.36), 2 × 351 (1.26), 2 × 355 (0.78), 2 × 384 (1.26), 2 × 385 (1.66), 2 × 427 (3.37), 2 × 429 (2.88), 2 × 434 (2.59), 2 × 443 (2.51), 2 × 449 (1.88), 2 × 454 (2.76), 2 × 503 (2.47), 2 × 506 (2.40). At q = (1/2, 1/2, 1/2), which stands for 25.0% of the zone: 4 × 76 (1.49), 4 × 89 (1.20), 4 × 110 (0.98), 4 × 198 (0.91), 4 × 218 (1.43), 4 × 237 (1.37), 4 × 285 (1.59), 4 × 301 (1.26), 4 × 334 (1.45), 4 × 363 (1.12), 4 × 389 (1.40), 4 × 444 (2.17), 4 × 455 (1.98), 4 × 501 (2.95), 4 × 511 (2.87). Here q is in the reciprocal axes of the conventional cell.", "In DFT the crystal is stable at the wavevectors that were calculated, near the volume that zero-point motion gives it, and hasn't been tested elsewhere. The electrons are smeared by 0.25 eV, which can hide an instability that comes from states near the Fermi level. The crystal is stable throughout the zone in the learned potential PET-OMat, on a structure that the potential relaxed and DFT didn't. Left out are defects, melting and other changes of phase, and any anharmonicity beyond the modes' shift with strain. The spins keep their order at 0 K, so what its loss does to the volume, which makes Invar and other magnets shrink, is left out too. Eu keeps one valence at every temperature here, though in some real metals that changes, and the volume with it."]}, "run_times": {"this_calculation": ["PBEsol single point (20 atoms, 36 k-points, spin-polarised): 27 s on 4 vCPUs (AMD EPYC).", "PBEsol single point, 70 runs (spin-polarised): from 20 s (20 atoms, 200 k-points) to 14 min (40 atoms, 60 k-points) on 16 vCPUs, summing to 5.9 h.", "PBEsol single point, 37 runs (40 atoms, spin-polarised): from 2.8 min to 38 min (both of those: 60 k-points) on 32 vCPUs, summing to 5.1 h.", "PBEsol relaxation (20 atoms, 200 k-points, spin-polarised, 7 steps): 4.5 min on 16 vCPUs (Intel Xeon).", "The learned potential PET-OMat, relaxation, and quasi-harmonic phonons in supercells (20-atom unit cell): 1.9 min on 4 vCPUs (AMD EPYC).", "PBEsol single point, with its SCF unconverged, 79 runs (40 atoms, spin-polarised): from 5.1 min (54 k-points) to 23 min (72 k-points) on 16 vCPUs, summing to 14 h.", "Together these used 486 vCPU-hours."]}}